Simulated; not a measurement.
{"formula": "Y2Zn2In3", "space_group": "Cmcm", "property": "electric field gradients and quadrupole couplings", "method": {"name": "r²SCAN", "program": "dft", "known_error": "In our tests on 74 crystals, 83 quadrupole couplings of various elements lay typically 10% from the measured ones, and within 25% four times in five, though small ones can be far off."}, "notes": ["The gradients are for atoms at rest. Vzz is the tensor's principal value of largest size. A coupling is the size of eQVzz/h, for the isotope's tabulated quadrupole moment Q (Stone, IAEA, INDC(NDS)-0833, 2021). A site's number counts its element's sites in the structure's order.", "Spin–orbit coupling is left out, which can move the gradients at and beside In. In our tests it moved some heavy elements' by next to nothing, and Bi's in Bi₂Se₃ by over half."], "caution": "Some of these results are doubtful; see the notes after them.", "values": {"sites": {"Y1": {"Vzz_1e21_V_per_m2": -4.23, "asymmetry": 0.59}, "Y2": {"Vzz_1e21_V_per_m2": 3.78, "asymmetry": 0.43}, "Zn": {"Vzz_1e21_V_per_m2": -2.7, "asymmetry": 0.5, "isotope": "67Zn", "quadrupole_coupling_size_MHz": 7.97, "highest_NQR_line_MHz": 2.29}, "In1": {"Vzz_1e21_V_per_m2": 6.74, "asymmetry": 0.5, "Vzz_axis": "along c", "isotope": "115In", "quadrupole_coupling_size_MHz": 126, "highest_NQR_line_MHz": 20.5}, "In2": {"Vzz_1e21_V_per_m2": -2.94, "asymmetry": 0.83, "Vzz_axis": "along a", "isotope": "115In", "quadrupole_coupling_size_MHz": 54.9, "highest_NQR_line_MHz": 8.62}}}, "structure": {"cell": {"a": 4.518, "b": 19.822, "c": 7.219}, "sites": [["Y", "4c", 0, 0.0449, 0.25], ["Y", "4c", 0, 0.8401, 0.25], ["Zn", "8f", 0, 0.3092, 0.5609], ["In", "4c", 0, 0.2209, 0.25], ["In", "8f", 0, 0.4339, 0.0586]], "relaxed_in": "r²SCAN", "starting_structure": "a guess, made by putting other elements into a known structure and scaling its cell"}, "ground_state": {"method": "r²SCAN", "program": "dft", "energy_above_hull_meV_per_atom": 82, "magnetic_order": "none"}, "notes_on_the_results": {"notes": ["By Löwdin's projections, In1's p orbital along the axis of Vzz holds 1.02 electrons, and the two across it 1.08 each on average; In2's p orbital along the axis of Vzz holds 0.95 electrons, and the two across it 0.85 each on average. These counts move charge from anions to cations, so they compare only between sites with like neighbours, and to about 0.03 electron. In our tests an imbalance of under 0.2 electron followed the gradient poorly.", "At Y1, Y2 and Zn, a coarser mesh of k-points may change the gradient by up to a quarter, or by 0.04 × 10²¹ V/m² where it is small.", "Where the asymmetry is near 1, Vzz's sign and axis say little."]}, "run_times": {"this_property": ["r²SCAN single point with electric field gradients, 2 runs (14 atoms): 7 s (288 k-points) and 22 s (756 k-points) on 16 vCPUs (AMD EPYC).", "r²SCAN single point (14 atoms, 288 k-points): 17 s on 16 vCPUs (AMD EPYC).", "Together these used 12 vCPU-minutes."]}}